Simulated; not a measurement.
{"formula": "Rb2YOs3O12", "space_group": "R-3m", "property": "magnetic ground state among collinear orders", "method": {"name": "r²SCAN", "program": "dft", "known_error": "On oxides and halides that come out as metals without a U in our tests, it told rightly whether a magnet has a net moment or is an antiferromagnet in 25 of 44, and gave moments to 32 of 38 that have no magnetic order. Its competing phases and elements may have used any of our builds. Put on one zero, their energies agreed within 0.13 meV per atom in nine of ten, but about one magnetic run in fifty ended in another state."}, "notes": ["The moments are spins alone, and a site's is that within a sphere whose radius is about 0.4 of its atom's shortest bond.", "A label such as O2 counts that element's sites, in the structure's order.", "The values with spin–orbit coupling rest on a further run, with no atom moved and the spins started along c. All the others leave it out.", "The polarisation is averaged over about 0.1 eV.", "Without a U, r²SCAN can turn an insulating oxide or halide with moments into a metal.", "r²SCAN can give a metal moments that are too large, or that the real one lacks, and can choose the wrong order."], "caution": "Some of these results are doubtful; see the notes after them.", "values": {"magnetic_order": "ferromagnetic", "kind_of_order_is_decided_in_this_method": false, "net_moment_μB_per_formula_unit": 1.8, "magnetisation_T": 0.075, "site_moments_μB": {"Os": 0.21, "O2": 0.13}, "spin_polarisation_at_fermi_level_percent": 76, "with_spin_orbit": {"sizes_of_spin_moments_μB": {"Os": 0.27}, "net_spin_moment_μB_per_formula_unit": 2.17}, "without_it_on_the_same_k_points": {"sizes_of_spin_moments_μB": {"Os": 0.26}, "net_spin_moment_μB_per_formula_unit": 2.12}, "list_of_orders": [{"order": "parallel spins", "energy_meV_per_magnetic_atom": 0}, {"order": "parallel spins (0.3 μB on only 2/3 of the Os)", "energy_meV_per_magnetic_atom": 0.2}, {"order": "spins opposed in none of the Os–Os pairs at 3.63 Å and all at 6.50 Å", "energy_meV_per_magnetic_atom": 3.0}, {"order": "spins opposed in none of the Os–Os pairs at 3.63 Å and all at 6.50 Å (0.3 μB on only 2/3 of the Os)", "energy_meV_per_magnetic_atom": 3.5}]}, "structure": {"cell": {"a": 7.252, "c": 18.476}, "sites": [["Rb", "6c", 0, 0, 0.3836], ["Y", "3a", 0, 0, 0], ["Os", "9d", 0.5, 0, 0.5], ["O", "18h", 0.1264, 0.8736, 0.176], ["O", "18h", 0.1477, 0.8523, 0.9324]], "relaxed_in": "r²SCAN", "starting_structure": "a calculated one from the Alexandria database"}, "ground_state": {"method": "r²SCAN", "program": "dft", "energy_above_hull_meV_per_atom": 68}, "notes_on_the_results": {"notes": ["By their coarse meshes of k-points, the list's energies can be several meV off.", "The magnetic order is undecided, since the lowest states are too close to rank with confidence. One of them has opposed spins and no net moment, and the values are for another. The pairs that O bridges at over 140° are Os–O–Os at 3.63 Å (145°).", "This is the lowest state found from seven collinear starts. The list's distances and energies, per Os, are from rougher runs with fewer k-points, on the structure relaxed from parallel spins. With the two compared states relaxed and with the full k-points, the best other state lies 3.7 meV per Os higher. The list leaves out further states, from +23 up."]}}